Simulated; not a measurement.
{"formula": "HgGeSe", "space_group": "C2/m", "property": "surface energy and work function", "of": {"face": "(2 0 1)", "terminations": ["Ge, with Se at 0.64 Å beneath it as cut", "Hg, with Hg at 1.62 Å beneath it as cut"]}, "method": {"name": "r²SCAN+rVV10 on a slab", "program": "dft"}, "notes": ["The cut breaks 5.5 Hg–Ge (3.08 Å) and 2.8 Hg–Hg (2.85 Å) bonds per nm², for the two new faces together.", "The slab's two sides differ, so its energy and stress are their means, and any pair of numbers is in the order of the terminations.", "The slab is bare and stoichiometric. A learned potential (PET-OMat) chose its cut and starting positions, from which r²SCAN+rVV10 relaxed it, with its middle held.", "The values leave out spin–orbit coupling."], "caution": "Some of these results are doubtful; see the notes after them.", "values": {"mean_surface_energy_J_per_m2": null, "work_function_eV": null}, "structure": {"cell": {"a": 17.924, "b": 3.582, "c": 5.022, "beta": 87.39}, "sites": [["Hg", "4i", 0.0407, 0, 0.2373], ["Ge", "4i", 0.3288, 0, 0.6037], ["Se", "4i", 0.1851, 0, 0.7471]], "relaxed_in": "r²SCAN+rVV10", "starting_structure": "a calculated one from the Alexandria database", "slab": {"atoms": 30, "thickness_A": 22.3, "surface_cell": {"a": 3.58, "b": 10.23, "gamma": 79.9}}}, "ground_state": {"method": "r²SCAN+rVV10", "program": "dft", "energy_above_hull_meV_per_atom": 131, "magnetic_order": "none"}, "notes_on_the_results": {"notes": ["More than 3.5 Å below the face, neighbouring atoms move 1.0 Å against each other as the slab relaxes, so it may no longer be a piece of this crystal. So its figures are unreliable, and none is given as a value.", "The remaining notes are on the crystal's structure and ground state.", "The crystal's relaxation moved far from the starting structure.", "The crystal's strongest bonds, judged by their lengths, formed chains before its relaxation, and now form a three-dimensional network.", "Another structure of this formula, one from Alexandria in space group P2_1/m, lies 59 meV per atom below the crystal."], "on_the_method": {"known_error": "None applies, since it gives no value."}}, "run_times": {"this_property": ["The learned potential PET-OMat, first guess at the structure, which DFT may not use (6 atoms): 14 s on 4 vCPUs (AMD EPYC).", "The learned potential PET-OMat, screening and relaxations of candidate slabs, 3 runs (at most 112 atoms): from 42 s (1 face) to 5.8 min (14 faces) on 16 vCPUs (Intel Xeon), summing to 9.1 min.", "r²SCAN+rVV10 relaxation in a fixed cell, 5 runs (cell with vacuum): from 31 s (12 atoms, 88 k-points, 5 steps) to 11 min (30 atoms, 44 k-points, 12 steps) on 16 vCPUs, summing to 15 min.", "r²SCAN+rVV10 single point, 8 runs: from 27 s (12 atoms, 176 k-points, cell with vacuum) to 3.8 min (30 atoms, 96 k-points, cell with vacuum) on 16 vCPUs (Intel Xeon), summing to 12 min.", "r²SCAN+rVV10 single point with band energies, 4 runs (cell with vacuum): from 40 s (12 atoms, 176 k-points, bands at 37 k-points) to 2.3 min (30 atoms, 96 k-points, bands at 25 k-points) on 16 vCPUs, summing to 5.0 min.", "Together these used 11 vCPU-hours.", "These runs were for 5 cuts of its faces together."]}}